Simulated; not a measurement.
{"formula": "NaAgSn2Br6", "space_group": "R3", "property": "orbital make-up of the electronic states", "method": {"name": "r²SCAN+rVV10, with Löwdin's projections of the states", "program": "our DFT code", "known_error": "In our tests on 61 crystals, our DFT code and VASP agreed within 0.05 eV on a centre and 1 point on a share nine times in ten, but another choice of orbitals often changes a share by 10 to 60% of itself, and typically moves a centre by 0.1 eV, or by 0.3 for an early metal's d and 0.7 for a metal's p."}, "notes": ["Our DFT code projects the states on free atoms' orbitals, made orthogonal by Löwdin's method, and our own script averages over energy, so counts and shares are approximate.", "A shell's centre is the mean energy of the middle 80% of its filled states, over all its element's atoms, and its marks are the means around their 10% and 90% points. Its count includes its share of the bonds, so a formally empty shell has one too.", "Energies are from the valence-band top, and states are counted down to −12 eV, or −17 for Sn 5s, Sn 5p and Br 4p. A shell may have gaps between its marks, so its centre is a mean and needn't be a level. Weight in a distant band can pull a mark far out, and the centre too.", "The shares of the highest filled and the lowest empty state are means over any states that are degenerate with them. Those within 0.3 eV can differ, since a flatter band nearby can outweigh that state.", "The rest of the states lies in shells that aren't named, such as most elements' outer s, or in no orbital, as between the atoms. Most metals' empty p shells aren't projected on, so their neighbours' counts and shares take in part of that weight.", "These states are calculated without spin–orbit coupling, which would split Br 4p and Sn 5p.", "The remaining notes are on the crystal's structure and ground state.", "r²SCAN+rVV10 puts Cu's and Ag's filled d levels too high, so such a compound's gap is typically 1 to 2 eV too narrow, and can close.", "With spin–orbit coupling a gap in r²SCAN+rVV10 is usually too narrow, so it needn't be nearer the real one than the gap without."], "values": {"filled_shells": {"Ag 4d": {"electrons_per_atom": 9.9, "centre_eV": -2.3, "lower_mark_eV": -3.6, "upper_mark_eV": -0.8}, "Sn 5s": {"electrons_per_atom": 1.9, "centre_eV": -5.23, "lower_mark_eV": -7.6, "upper_mark_eV": -0.6}, "Sn 5p": {"electrons_per_atom": 1.5, "centre_eV": null, "lower_mark_eV": null, "upper_mark_eV": -1.7}, "Br 4p": {"electrons_per_atom": 5.5, "centre_eV": -2.55, "lower_mark_eV": -4.2, "upper_mark_eV": -0.9}}, "shares_within_0.3_eV_of_the_valence_band_top_percent": {"Br 4p": 60, "Sn 5s": 27, "Sn 5p": 7, "Ag 4d": 5, "the rest": 1}, "shares_within_0.3_eV_of_the_conduction_band_bottom_percent": {"Sn 5p": 76, "Br 4p": 11, "the rest": 14}, "shares_of_the_highest_filled_state_percent": {"Br 4p": 57, "Sn 5s": 29, "Sn 5p": 11, "Ag 4d": 2, "the rest": 2}, "shares_of_the_lowest_empty_state_percent": {"Sn 5p": 75, "Br 4p": 8, "the rest": 16}}, "structure": {"cell": {"a": 7.486, "c": 19.587}, "sites": [["Na", "3a", 0, 0, 0], ["Ag", "3a", 0, 0, 0.4956], ["Sn", "3a", 0, 0, 0.1919], ["Sn", "3a", 0, 0, 0.6894], ["Br", "9b", 0.0238, 0.7175, 0.5987], ["Br", "9b", 0.0262, 0.3106, 0.1008]], "relaxed_in": "r²SCAN+rVV10", "starting_structure": "a calculated one from the Alexandria database"}, "ground_state": {"method": "r²SCAN+rVV10", "program": "our DFT code", "energy_above_hull_meV_per_atom": 39, "magnetic_order": "none"}, "notes_on_the_results": {"notes": ["Part of Sn 5p lies far down, among the s bands, which pull its lower mark down to −14.3 eV, and can pull its centre too, which comes out at −4.36 eV, so neither is given as a value."]}, "run_times": {"this_property": ["Our DFT code, r²SCAN+rVV10 single point with density of states (10 atoms, 4×4×4 k-mesh, 9×9×9 k-mesh for the density of states): 42 s on 16 vCPUs (AMD EPYC)."]}}